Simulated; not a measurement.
{"formula": "MgZrNi2Bi2", "space_group": "I-42d", "property": "refractive index and optical absorption", "method": {"name": "r²SCAN by independent particles, moved to HSE06's gap, without excitons, local fields, phonons or spin–orbit coupling", "program": "dft", "known_error": "In our tests on 54 crystals with direct gaps over 1.2 eV, it missed the refractive index measured below the gap by 3% on average, while Abbe numbers were about a quarter too high, and absorption near the edge was often only half the measured."}, "notes": ["If p, d or f levels of Bi form a band edge, spin–orbit coupling mixes them, which can brighten a weak or forbidden transition, though not one that parity forbids.", "The onsets share the error of HSE06's gap. In our tests on eight compounds of Cr, Fe, Co or Ni without moments, HSE06's gap was always wider than the measured one, by 0.5 to 2.3 eV, about as much as it lay above plain r²SCAN's.", "The remaining notes are on the crystal's structure and ground state.", "Without spin–orbit coupling, the gap in r²SCAN of a compound of Pb, Bi or Po can be far wider than the real one, as it is in PbTe and Bi₂Te₃."], "values": {"refractive_index_at_long_wavelengths": 4.94, "electronic_permittivity": 24.4, "refractive_index_at_589_nm": 4.53, "refractive_index_at_589_nm_by_polarisation": {"across c": 4.69, "along c": 4.22}, "birefringence_at_long_wavelengths": 0.015, "birefringence_at_589_nm": 0.467, "abbe_number": null, "onset_of_direct_absorption_at_1_per_μm_eV": 0.61, "onset_above_band_gap_eV": 0.3, "onset_of_direct_absorption_at_10_per_μm_eV": 0.87, "direct_absorption_at_589_nm_per_μm": 48, "efficiency_of_an_ideal_solar_cell_0.5_μm_thick_by_direct_absorption_percent": 5.0}, "structure": {"cell": {"a": 6.218, "c": 12.434}, "sites": [["Mg", "4a", 0, 0, 0], ["Zr", "4b", 0, 0, 0.5], ["Ni", "8d", 0.2651, 0.25, 0.125], ["Bi", "8c", 0, 0, 0.2447]], "relaxed_in": "r²SCAN", "starting_structure": "a calculated one from the Open Quantum Materials Database"}, "ground_state": {"method": "r²SCAN", "program": "dft", "energy_above_hull_meV_per_atom": 0, "magnetic_order": "none"}, "notes_on_the_results": {"notes": ["Every transition is moved up by 0.03 eV, which makes the least direct gap 0.34 eV, as in HSE06. The band gap in HSE06 is 0.31 eV, and without phonons nothing is absorbed between the two.", "The transition across r²SCAN's least direct gap, at Γ, is forbidden or nearly so: its Kane energy 2|p|²/m is under 0.01 eV. The first transition at that point whose mean Kane energy is 1 eV or more lies 0.25 eV higher.", "The polarisations' onsets lie close together: their spread, from where one reaches 1 per μm to where all do, is 0.06 eV.", "Up to 7 eV, the mean ε₂, smoothed, has peaks of 20 at 2.5 eV and 20 at 3.7 eV.", "Light of 589 nm lies above the direct gap, so the index there is the real part of a complex one, which we haven't tested and which can change fast with the wavelength. The mean index doesn't rise from 656 nm to 486, where it is 4.62 and 4.05, so it has no Abbe number.", "Sunlight (AM1.5G) offers 68.8 mA/cm² above the band gap of 0.31 eV, of which a film 500 nm thick on a mirror, with no reflection at its front, absorbs 62.3. With only the radiative loss of a perfect absorber with that gap, a film's efficiency would be 5.0%."]}, "run_times": {"this_property": ["HSE06 single point with band energies, 3 runs (12 atoms, 75 k-points): from 53 s (bands at 2 k-points) to 90 s (bands at 3 k-points) on 16 vCPUs (AMD EPYC), summing to 3.6 min.", "r²SCAN single point with independent-particle optics, 2 runs (12 atoms, 147 k-points): 44 s (1 k-point for the optics, 45 empty bands) and 12 min (77 empty bands) on 4 vCPUs (AMD EPYC).", "Together these used 1.8 vCPU-hours."]}}